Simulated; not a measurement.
{"formula": "Cu2Ge", "space_group": "Pnma", "property": "orbital make-up of the electronic states", "method": {"name": "r²SCAN, with Löwdin's projections of the states", "program": "our DFT code", "known_error": "In our tests on 61 crystals, our DFT code and VASP agreed within 0.05 eV on a centre and 1 point on a share nine times in ten, but another choice of orbitals often changes a share by 10 to 60% of itself, and typically moves a centre by 0.1 eV, or by 0.3 for an early metal's d and 0.7 for a metal's p."}, "notes": ["Our DFT code projects the states on free atoms' orbitals, made orthogonal by Löwdin's method, and our own script averages over energy, so counts and shares are approximate.", "A shell's centre is the mean energy of the middle 80% of its filled states, over all its element's atoms, and its marks are the means around their 10% and 90% points. Its count includes its share of the bonds, so a formally empty shell has one too.", "Energies are from the Fermi level, and states are counted down to −12 eV, or −17 for Ge 4s and Ge 4p. A shell may have gaps between its marks, so its centre is a mean and needn't be a level. Weight in a distant band can pull a mark far out, and the centre too.", "Densities of states are of both spins, and are converged to about 5%, except beside narrow peaks and in dips. Those at the Fermi level are averaged over about 0.1 eV, so beside a steep edge they take in its tail.", "The rest of the states lies in shells that aren't named, such as most elements' outer s, or in no orbital, as between the atoms. Most metals' empty p shells aren't projected on, so their neighbours' counts and shares take in part of that weight."], "caution": "The crystal's structure or ground state is in some doubt; see the notes after the results.", "structure": {"cell": {"a": 5.782, "b": 3.649, "c": 7.519}, "sites": [["Cu", "4c", 0.1141, 0.25, 0.2386], ["Cu", "4c", 0.1149, 0.25, 0.5844], ["Ge", "4c", 0.166, 0.25, 0.9103]], "relaxed_in": "r²SCAN", "starting_structure": "a calculated one from the Alexandria database"}, "values": {"filled_shells": {"Cu 3d": {"electrons_per_atom": 9.7, "centre_eV": -3.49, "lower_mark_eV": -4.8, "upper_mark_eV": -2.3}, "Ge 4s": {"electrons_per_atom": 1.6, "centre_eV": -8.79, "lower_mark_eV": -11.7, "upper_mark_eV": -1.7}, "Ge 4p": {"electrons_per_atom": 3.2, "centre_eV": -4.15, "lower_mark_eV": -7.7, "upper_mark_eV": -0.7}}, "states_at_the_fermi_level_per_eV_per_atom": 0.29, "mean_states_per_eV_per_atom_in_ranges_from_the_fermi_level": {"−1.5 to 0 eV": 0.38, "−0.3 to 0 eV": 0.29, "0 to 0.3 eV": 0.29, "0 to 1.5 eV": 0.27}, "shares_at_the_fermi_level_percent": {"Ge 4p": 47, "Cu 3d": 24, "Ge 4s": 8, "the rest": 21}, "states_at_the_fermi_level_per_eV_per_atom_of_its_element": {"Cu 3d": 0.1, "Ge 4s": 0.07, "Ge 4p": 0.4}}, "ground_state": {"method": "r²SCAN", "program": "our DFT code", "energy_above_hull_meV_per_atom": 117, "magnetic_order": "none"}, "notes_on_the_results": {"notes": ["Within 1.5 eV of the Fermi level the density of states, per eV and atom and averaged over about 0.1 eV, is highest (0.53) at the lower end of that range. Within 1.5 eV of the Fermi level it is lowest (0.24) at +1.10 eV.", "The remaining notes are on the crystal's structure and ground state.", "Another structure of this formula, one from Alexandria in space group P4/nmm, lies 36 meV per atom below the crystal."]}, "run_times": {"this_property": ["Our DFT code, r²SCAN single point with density of states (12 atoms, 300 k-points, 1,944-point k-mesh for the density of states): 33 s on 16 vCPUs (AMD EPYC)."]}}